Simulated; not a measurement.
{"what": "Modifying a surface, as before an etch: added HF, on a rearranged form of amorphous SiO₂ with free OH", "coverage": "6 HF molecules in the cell, which is 4.1 per nm²", "series": "The coverage changes, through 1, 2, 4, 6 and 8 in the cell.", "method": "Plane-wave PAW DFT in our DFT code, with a smooth cutoff centred on 570 eV, a Γ-centred 2×2 mesh, a dipole correction, and Gaussian smearing of 0.02 eV, extrapolated to zero. Slabs and gases were relaxed in r²SCAN+rVV10. RPBE, rev-vdW-DF2 and HSE06 are single points on the r²SCAN+rVV10 structures and lattice, and of those only rev-vdW-DF2 has dispersion. The cell keeps the untreated lattice, so a modified layer can be strained. Energies have no zero-point, thermal or spin–orbit terms, and none is a barrier. Each slab's energy had a search for lower electronic states, spin-polarised ones included (a lighter one in HSE06). Each gas is the lowest of a few shapes, in each functional's own lowest spin, which needn't be the measured ground state.", "starting_surface": "H₈O₅₈Si₂₉, over 145.1 Å². The slab was cut from a glass that the learned potential PET-MAD-S 1.6 quenched from the melt, and that r²SCAN+rVV10 relaxed to zero stress. Its lower part is held, and the cut bonds there are capped with H or OH. That potential chose which silanols to condense, and annealed the top, and r²SCAN+rVV10 then chose among several forms. This is one patch of 1.5 nm² of one glass, whose sites differ from each other and from other patches'. It has strained small rings, and hollows about 5 Å deep. Its two silanols are a vicinal pair, with no hydrogen bond. One top Si is strongly flattened, and may be unusually reactive. All that, and any count in its name, describes the surface as it was first made. A further search with nothing added, on learned potentials and then in DFT, found a rearranged form, which is the start here. Its energy against the first, in eV a cell, is -2.41 in r²SCAN+rVV10, -2.19 in RPBE and -2.13 in rev-vdW-DF2. Back bonds broken: 4 Si–O. New ones: 4 Si–O. Pairs of tetrahedra that share an edge, which may be unusually reactive: 1, against 0 at first. Atoms other than H, N, O, S and halogens that lie over 1.2 Å from the first places that they best match: 4 Si (up to 2.7 Å; 1 lifted, by up to 1.6). Its top, from which heights count, lies 1.7 Å above the first form's. A real surface needn't have this form.", "search": "Basin hopping with short anneals, on the learned potentials PET-MAD-XS and PET-MAD-S (1.6), which have no spin, tried 7,201 structures, with the added atoms on the surface, in its bonds and beneath it. From the lowest, 400 more were tried on another learned potential. The lowest from a search that began on the surface as it was first made was a start and a candidate too. The lowest structures at a neighbouring coverage (after a further search) and with other added elements were also tried here, first on a learned potential. The structure shown was missed by this coverage's own search, and found by a further search from a neighbouring coverage's lowest. The surface's own atoms could move, but none was added or lost. A structure didn't count if a molecule had come off (but for a hydride that hydrogen bonds hold), if two like added atoms had bonded, if one lay among the held atoms, or if it stood over 6 Å above the starting top. DFT calculated 27 of them and relaxed 25, with PET-MAD-S choosing the optimiser's steps. The lowest in this cell needn't be the real surface's form, nor one that it can reach.", "known_errors": "This surface's values haven't been checked against measurements. On elemental metals, r²SCAN+rVV10 overbound 14 measured adatoms by a mean 12% of their bonds (0.41 eV), and RPBE erred by 5%. Against nine measured enthalpies of reactions among main-group gases, the bare electronic energies were off by a mean 2% (0.16 eV) in r²SCAN+rVV10, 8% in RPBE, 5% in rev-vdW-DF2 and 2% in HSE06. Against four of tungsten's fluorides, which also lack spin–orbit coupling, r²SCAN+rVV10 overbound by a mean 7% (0.9 eV). Removal energies haven't been checked against measurements, and aren't etch rates. They can jump by several eV between coverages, with how well the hole heals. Of about 1,600 whose remaining atoms another calculation also reached, a fifth were over 10% lower with the rest in its lowest known form. RPBE's removal energies can be far below the others'. In one test each on Si, TiN and HfO₂, relaxing the slabs in RPBE at its own volume raised them by 1, 5 and 19% (up to 0.65 eV), which closed under a fifth of that difference. A second search, twice as hard and from another seed, ended over 0.05 eV a cell above or below the first in 3 of 78 plain overlayers, and in 33 of 76 rebuilt layers. Those 33 differed by a median 3% of the mean reaction energy (0.04 eV), and four by over 10%. On the same structures and one k-point, VASP differed from our DFT code by a mean 0.7% in both 173 reaction energies (0.01 eV) and 100 removal energies (0.03 eV). Lower structures can still have been missed. A rebuilt layer's shift of levels depends on the structure that its search ended in, which all the methods share. In 76 such layers a second search moved it by a mean 22% (0.24 eV) in r²SCAN+rVV10, and by up to 2 eV, with a change of sign. It moved 78 plain overlayers' shifts by a mean 4%, and seven of those by 0.05 to 0.5 eV.", "lowest_structure_in_r²SCAN+rVV10": "Back bonds broken in the cell: 9. Added atoms that lie beneath a neighbour, other than H on N, O or a halogen: 1. Atoms other than H, N, O, S and halogens that lie over 1.2 Å from the starting places that they best match: 7 Si (up to 2.9 Å; 1 lifted by over 1.5 Å, and at most 2.0). Still whole: 0 of the 6 HF. New bonds among the surface's own atoms: 4 Si–O. These changes count from the rearranged start. Of the back bonds of the surface as it was first made it breaks fewer (8), so some may only undo that rearrangement. Formed, and still on the surface: 2 H₂O.", "reaction_energies_eV (negative is downhill)": [{"reaction": "HF(g) → HF(surface, split or whole)", "mean_from_the_starting_surface": {"r²SCAN+rVV10": -1.5, "RPBE": -1.2, "rev-vdW-DF2": -1.38, "HSE06": -1.37}, "methods_on_its_sign": "they agree", "mean_from_4_to_6_in_the_cell": {"r²SCAN+rVV10": -0.88, "RPBE": -0.67, "rev-vdW-DF2": -0.78, "HSE06": -0.78}}], "taking_off_an_atom": {"about": "The energy to take one atom of the surface into the gas, alone or with ligands from within 5 Å. PET-MAD-S ranked up to 12 unlike atoms that have enough within that reach, mostly with only their own and the nearest others, and DFT relaxed what the easiest of those left behind. That had no further search, so each value is an upper bound on its reaction's energy in this cell. A lone atom was taken from a modified site. Bonds and moves are net changes, since a like atom can drop into the hole. Only these products were tried.", "from_this_surface": [{"leaves_as": "SiF₄(g)", "its_unpaired_electrons_in_r²SCAN+rVV10": 0, "energy_eV": {"r²SCAN+rVV10": 6.26, "RPBE": 5.42, "rev-vdW-DF2": 5.82, "HSE06": 6.11}, "methods_on_the_sign": "they agree", "bonds_cut": {"Si–O": 2, "Si–F": 2}, "net_bonds_gained_by_the_rest": {"Si–O": 2}, "its_ligands": "It had 2 of its 4 ligands, and took 2 from other atoms.", "atoms_tried": 2, "largest_move_of_the_rest_Å": 2.21, "with_the_rest_in_its_lowest_known_form": {"about": "Another calculation reached a lower structure of the remaining atoms, by taking SiF₄ off the surface with added HF (6 in the cell), in another structure of that surface. Getting there from this one may take several hops, which weren't calculated.", "energy_eV": {"r²SCAN+rVV10": 4.84, "RPBE": 4.22, "rev-vdW-DF2": 4.51, "HSE06": 4.78}}}, {"leaves_as": "H₂O(g)", "its_unpaired_electrons_in_r²SCAN+rVV10": 0, "energy_eV": {"r²SCAN+rVV10": 0.89, "RPBE": 0.46, "rev-vdW-DF2": 0.85, "HSE06": 0.74}, "methods_on_the_sign": "they agree", "its_ligands": "It had 2 of its 2 ligands already.", "atoms_tried": 11, "largest_move_of_the_rest_Å": 0.9}]}, "the_modified_layer": {"about": "All in r²SCAN+rVV10, as means over each group. For the surface's own atoms, two numbers are the values before and after the modification. Bonds are judged by distance. A back bond joins two of the starting surface's atoms, other than H and terminal groups, and counts as broken once it's 25% longer or another atom has gone into it. ICOHP (more negative for a stronger covalent bond, and not a bond energy) and the bond order ICOBI come from our DFT code's own, still provisional projection, and compare only between bonds of the same elements. Bader's charges are left out where their basins are in doubt. Löwdin's depend on the projection, and show only trends.", "added_atoms": [{"atoms": "5 F, bonded to 1 Si", "height_over_those_Å": 0.98, "Bader_charge_e": -0.87, "Löwdin_charge_e": -0.48, "F–Si": {"length_Å": 1.582, "ICOHP_eV": -8.89, "ICOBI": 0.66}}, {"atoms": "1 F, bonded to 1 Si, with at least one of those over 0.6 Å above it", "height_over_those_Å": -0.64, "Bader_charge_e": -0.87, "Löwdin_charge_e": -0.48, "F–Si": {"length_Å": 1.581, "ICOHP_eV": -8.96, "ICOBI": 0.67}}, {"atoms": "6 H, bonded to 1 O", "height_over_those_Å": 0.33, "Bader_charge_e": 0.64, "Löwdin_charge_e": 0.42, "H–O": {"length_Å": 0.978, "range_Å": [0.96, 1.01], "ICOHP_eV": -9.14, "ICOBI": 0.74}}], "lowest_and_highest_added_atom_over_the_starting_top_Å": [-4.13, -0.28], "mean_distance_to_the_nearest_like_added_atom_Å": {"H": 2.02, "F": 3.54}, "the_surface's_atoms": [{"atoms": "4 O, bonded to 1 H of the added atoms", "rise_Å": -0.02, "Bader_charge_e": [-1.61, -1.43], "change_of_Löwdin_charge_e": 0.05, "back_bonds_an_atom": {"before": 1.5, "kept": 0.8, "broken": 0.8}, "kept_back_bonds": {"to": "Si", "length_Å": [1.651, 1.597], "ICOHP_eV": [-8.49, -9.64], "ICOBI": [0.732, 0.859]}}, {"atoms": "1 lifted O, bonded to 2 H of the added atoms", "rise_Å": 2.52, "Bader_charge_e": [-1.67, -1.21], "change_of_Löwdin_charge_e": 0.13, "back_bonds_an_atom": {"before": 2.0, "kept": 0.0, "broken": 2.0}}, {"atoms": "4 Si, bonded to 1 F of the added atoms", "rise_Å": -0.04, "Bader_charge_e": [3.34, 3.36], "change_of_Löwdin_charge_e": 0.07, "back_bonds_an_atom": {"before": 3.8, "kept": 2.5, "broken": 1.2, "new": {"O": 0.5}}, "kept_back_bonds": {"to": "O", "length_Å": [1.642, 1.609], "ICOHP_eV": [-8.64, -9.21], "ICOBI": [0.742, 0.789]}}, {"atoms": "1 lifted Si, bonded to 2 F of the added atoms", "rise_Å": 1.99, "Bader_charge_e": [3.35, 3.38], "change_of_Löwdin_charge_e": 0.17, "back_bonds_an_atom": {"before": 4.0, "kept": 2.0, "broken": 2.0}, "kept_back_bonds": {"to": "O", "length_Å": [1.62, 1.6], "ICOHP_eV": [-9.07, -9.27], "ICOBI": [0.777, 0.79]}}], "broken_back_bonds_in_the_cell": 9, "held_by_hydrogen_bonds_alone": {"H₂O": 2}}, "levels_eV": {"about": "The edges are the highest filled and lowest empty levels on the mesh, from the vacuum over the top face. The whole slab's are often states of its untreated back, so the upper half's take only levels with a third or more of their weight above about the starting slab's middle, and can jump by 1 eV or more as a level crosses that share. They are a thin slab's, which may be surface states, and aren't the bulk's ionisation energy or electron affinity.", "edges": {"r²SCAN+rVV10": {"before": {"whole_slab": [-8.29, -1.95], "upper_half": [-8.29, -1.95]}, "after": {"whole_slab": [-8.14, -1.65], "upper_half": [-8.14, -1.65]}}, "HSE06": {"before": {"whole_slab": [-9.2, -1.76], "upper_half": [-9.2, -1.76]}, "after": {"whole_slab": [-9.1, -1.47], "upper_half": [-9.1, -1.47]}}}, "rise_of_the_vacuum_level_over_the_held_atoms'_potential": {"r²SCAN+rVV10": -0.21, "RPBE": -0.21, "rev-vdW-DF2": -0.22, "HSE06": -0.2}}, "other_structures": {"others_that_r²SCAN+rVV10_relaxed_to_within_0.01_to_0.2_eV_a_cell": 3, "some_with_other_sites_or_bonds (which needn't be the next lowest)": [{"r²SCAN+rVV10_energy_above_this_one_eV_a_cell": 0.27, "added_atoms": "6 F bonded to 1 Si; 6 H bonded to 1 O. Broken bonds of the surface's own: 10. New ones: 4."}, {"r²SCAN+rVV10_energy_above_this_one_eV_a_cell": 0.45, "added_atoms": "6 F bonded to 1 Si; 6 H bonded to 1 O. Broken bonds of the surface's own: 13. New ones: 7."}, {"r²SCAN+rVV10_energy_above_this_one_eV_a_cell": 4.48, "added_atoms": "5 F bonded to 1 Si; 4 H bonded to 1 O; 1 F bonded to 1 H; 1 H bonded to 1 F; 1 H bonded to 2 O. Broken bonds of the surface's own: 0."}]}, "structure": {"about": "Relaxed in r²SCAN+rVV10, in Cartesian Å, and without its 40 deepest atoms.", "cell": [[12.048, 0.0, 0.0], [-0.184, 12.041, 0.0], [0.0, 0.0, 30.0]], "added": ["H 8.29 2.95 13.45", "F 1.53 9.47 13.39", "F 2.41 7.12 13.10", "H 3.85 5.65 12.78", "H 4.98 6.44 12.12", "H 5.29 4.28 11.98", "H 8.61 1.40 11.73", "H 9.01 4.15 11.63", "F 11.48 0.99 11.63", "F 7.68 6.69 11.44", "F 2.65 6.09 10.10", "F 4.11 3.28 9.60"], "others": ["O 4.79 5.60 12.56", "O 8.16 2.94 12.50", "H 7.20 3.11 12.34", "Si 1.74 8.33 12.33", "O 0.32 7.84 11.78", "O 5.68 3.39 11.70", "O 5.20 8.15 11.42", "O 8.91 0.61 11.24", "H 6.14 8.13 11.21", "O 2.71 8.83 11.17", "O 9.53 4.83 11.16", "O 4.56 10.69 10.78", "O 10.01 7.37 10.65", "Si 4.19 9.12 10.59", "Si 8.92 6.18 10.58", "Si 10.36 0.65 10.56", "Si 11.57 7.66 10.38", "O 5.40 1.15 10.36", "Si 5.45 2.76 10.25", "O 10.48 11.23 9.95", "Si 4.62 11.86 9.67", "O 0.13 6.37 9.60", "O 11.81 9.01 9.53", "O 10.52 1.80 9.43", "O 6.67 3.16 9.26", "O 3.32 0.16 9.14", "O 8.35 6.02 9.07", "O 4.22 8.84 9.00", "Si 1.54 5.95 8.98", "Si 11.44 10.45 8.92", "O 0.72 11.32 8.68", "O 6.62 7.91 8.49", "O 1.59 4.43 8.47", "O 5.55 11.35 8.44", "O 7.71 0.93 8.23", "Si 2.06 0.27 8.15", "O 1.54 1.80 8.12", "O 8.09 10.42 8.11", "Si 7.42 2.50 8.00", "Si 7.91 7.07 7.94", "Si 10.27 2.35 7.94", "Si 5.19 8.25 7.84", "O 8.88 3.18 7.83", "O 1.87 6.99 7.79", "Si 6.99 11.54 7.72", "O 9.16 8.06 7.71", "Si 1.06 3.22 7.53", "O 10.67 10.20 7.51", "O 11.50 3.31 7.50", "O 4.47 6.90 7.28", "Si 9.20 9.60 7.23", "O 10.23 1.08 6.91", "O 6.49 2.61 6.69", "O 2.31 11.82 6.69", "Si 2.98 7.02 6.62"]}, "run_times": ["r²SCAN+rVV10 relaxation of the starting surface in our DFT code, with other functionals' single points, 2 runs (95 atoms): 413 to 640 s each on 16 vCPUs (AMD EPYC, Intel Xeon).", "r²SCAN+rVV10 relaxations of a gas in our DFT code, with other functionals' single points, 3 runs (2 to 5 atoms): 69 to 1,851 s each on 8 vCPUs (AMD EPYC).", "relaxations with the treatment undone, on the learned potential PET-MAD-S (1.6): 29 s on 16 vCPUs (AMD EPYC 9755).", "HSE06 single points in our DFT code, from r²SCAN+rVV10's states (95 atoms): 1,541 s on 32 vCPUs (AMD EPYC 9755).", "basin hopping on the learned potentials PET-MAD-XS and PET-MAD-S (1.6), 7 runs (107 atoms): 2,115 to 4,543 s each on 16 vCPUs (AMD EPYC, Intel Xeon).", "random changes to structures, with no calculation, 2 runs: 6 to 7 s each on 4 vCPUs (AMD EPYC).", "relaxations with a learned potential, and not DFT, 6 runs (107 atoms): 4 to 35 s each on one shared H100.", "r²SCAN+rVV10 relaxations of a coverage's candidates in our DFT code, with other functionals' single points, 3 runs (107 atoms): 616 to 2,975 s each on 16 vCPUs (AMD EPYC, AMD EPYC 9755, Intel Xeon 6975P-C).", "r²SCAN+rVV10 relaxations of the surfaces that products leave behind, in our DFT code, with other functionals' single points (102 atoms): 1,751 s on 16 vCPUs (Intel Xeon 6975P-C).", "HSE06 single points in our DFT code, from r²SCAN+rVV10's states (107 atoms): 67 s on one H100."]}